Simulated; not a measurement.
{"formula": "C11H10O3", "space_group": "P2_1", "property": "electric field gradients and quadrupole couplings", "method": {"name": "r²SCAN+rVV10", "program": "dft", "known_error": "In our tests on 74 crystals, 83 quadrupole couplings of various elements lay typically 10% from the measured ones, and within 25% four times in five, though small ones can be far off."}, "notes": ["The gradients are for atoms at rest. Vzz is the tensor's principal value of largest size. A coupling is the size of eQVzz/h, for the isotope's tabulated quadrupole moment Q (Stone, IAEA, INDC(NDS)-0833, 2021). A site's number counts its element's sites in the structure's order.", "Our tests had no ²H. Where water or a CH₃, NH₃ or NH₄ group turns, a measured coupling is an average, and can be far smaller.", "The remaining notes are on the crystal's structure and ground state.", "In a crystal of molecules, the gap in r²SCAN+rVV10 was typically 35 to 45% narrower than by G₀W₀ in our tests."], "caution": "Some of these results are doubtful; see the notes after them.", "structure": {"cell": {"a": 7.107, "b": 6.103, "c": 10.294, "beta": 99.34}, "sites": [["C", "2a", 0.0067, 0.0001, 0.0682], ["C", "2a", 0.0017, 0.5, 0.7923], ["C", "2a", 0.058, 0.5159, 0.5076], ["C", "2a", 0.0956, 0.5032, 0.3801], ["C", "2a", 0.1714, 0.481, 0.75], ["C", "2a", 0.2097, 0.9963, 0.0342], ["C", "2a", 0.2024, 0.4715, 0.615], ["C", "2a", 0.2764, 0.4428, 0.3565], ["C", "2a", 0.3842, 0.4126, 0.5898], ["C", "2a", 0.3901, 0.9841, 0.8632], ["C", "2a", 0.4201, 0.3972, 0.4616], ["H", "2a", -0.0144, 0.5377, 0.297], ["H", "2a", 0.0834, 0.0607, 0.4752], ["H", "2a", 0.1325, 0.0081, 0.2744], ["H", "2a", 0.2981, 0.4667, 0.8247], ["H", "2a", 0.301, 0.4314, 0.2555], ["H", "2a", 0.3592, 0.9915, 0.7563], ["H", "2a", 0.4794, 0.1216, 0.9023], ["H", "2a", 0.4607, 0.8304, 0.8955], ["H", "2a", 0.4389, 0.8506, 0.5556], ["H", "2a", 0.4966, 0.3815, 0.6723], ["O", "2a", 0.1309, 0.4998, 0.0206], ["O", "2a", 0.2066, 0.9955, 0.9054], ["O", "2a", 0.3533, 0.9928, 0.116]], "relaxed_in": "r²SCAN+rVV10", "starting_structure": "a measured one from the Crystallography Open Database"}, "values": {"sites": {"C1": {"Vzz_1e21_V_per_m2": 4.23, "asymmetry": 0.33}, "C2": {"Vzz_1e21_V_per_m2": 2.27, "asymmetry": 0.48}, "C3": {"Vzz_1e21_V_per_m2": 3.19, "asymmetry": 0.17}, "C4": {"Vzz_1e21_V_per_m2": 3.26, "asymmetry": 0.04}, "C5": {"Vzz_1e21_V_per_m2": 4.51, "asymmetry": 0.24}, "C6": {"Vzz_1e21_V_per_m2": 3.46, "asymmetry": 0.98}, "C7": {"Vzz_1e21_V_per_m2": 2.62, "asymmetry": 0.3}, "C8": {"Vzz_1e21_V_per_m2": 3.52, "asymmetry": 0.03}, "C9": {"Vzz_1e21_V_per_m2": 3.34, "asymmetry": 0.14}, "C10": {"Vzz_1e21_V_per_m2": 5.08, "asymmetry": 0.04}, "C11": {"Vzz_1e21_V_per_m2": 3.0, "asymmetry": 0.13}, "H1": {"Vzz_1e21_V_per_m2": 2.86, "asymmetry": 0.05, "isotope": "2H", "quadrupole_coupling_size_MHz": 0.197, "highest_NQR_line_MHz": 0.151}, "H2": {"Vzz_1e21_V_per_m2": 2.87, "asymmetry": 0.06, "isotope": "2H", "quadrupole_coupling_size_MHz": 0.199, "highest_NQR_line_MHz": 0.152}, "H3": {"Vzz_1e21_V_per_m2": 2.89, "asymmetry": 0.07, "isotope": "2H", "quadrupole_coupling_size_MHz": 0.2, "highest_NQR_line_MHz": 0.153}, "H4": {"Vzz_1e21_V_per_m2": 2.68, "asymmetry": 0.02, "isotope": "2H", "quadrupole_coupling_size_MHz": 0.185, "highest_NQR_line_MHz": 0.14}, "H5": {"Vzz_1e21_V_per_m2": 2.85, "asymmetry": 0.05, "isotope": "2H", "quadrupole_coupling_size_MHz": 0.197, "highest_NQR_line_MHz": 0.15}, "H6": {"Vzz_1e21_V_per_m2": 2.8, "asymmetry": 0.1, "isotope": "2H", "quadrupole_coupling_size_MHz": 0.193, "highest_NQR_line_MHz": 0.15}, "H7": {"Vzz_1e21_V_per_m2": 2.71, "asymmetry": 0.1, "isotope": "2H", "quadrupole_coupling_size_MHz": 0.187, "highest_NQR_line_MHz": 0.145}, "H8": {"Vzz_1e21_V_per_m2": 2.69, "asymmetry": 0.1, "isotope": "2H", "quadrupole_coupling_size_MHz": 0.186, "highest_NQR_line_MHz": 0.144}, "H9": {"Vzz_1e21_V_per_m2": 2.89, "asymmetry": 0.06, "isotope": "2H", "quadrupole_coupling_size_MHz": 0.2, "highest_NQR_line_MHz": 0.153}, "H10": {"Vzz_1e21_V_per_m2": 2.78, "asymmetry": 0.07, "isotope": "2H", "quadrupole_coupling_size_MHz": 0.192, "highest_NQR_line_MHz": 0.147}, "O1": {"Vzz_1e21_V_per_m2": -17.7, "asymmetry": 0.23, "Vzz_axis": "at 90° to its shortest bond (to C)", "isotope": "17O", "quadrupole_coupling_size_MHz": 10.9, "highest_NQR_line_MHz": 3.25}, "O2": {"Vzz_1e21_V_per_m2": 15.4, "asymmetry": 0.26, "Vzz_axis": "at 35° to its shortest bond (to C)", "isotope": "17O", "quadrupole_coupling_size_MHz": 9.53, "highest_NQR_line_MHz": 2.82}, "O3": {"Vzz_1e21_V_per_m2": -15.0, "asymmetry": 0.07, "Vzz_axis": "at 89° to its shortest bond (to C)", "isotope": "17O", "quadrupole_coupling_size_MHz": 9.28, "highest_NQR_line_MHz": 2.78}}}, "ground_state": {"method": "r²SCAN+rVV10", "program": "dft", "energy_above_hull_meV_per_atom": 234, "magnetic_order": "none"}, "notes_on_the_results": {"notes": ["By Löwdin's projections, O1's p orbital along the axis of Vzz holds 1.85 electrons, and the two across it 1.44 each on average; O2's p orbital along the axis of Vzz holds 1.27 electrons, and the two across it 1.69 each on average; O3's p orbital along the axis of Vzz holds 1.82 electrons, and the two across it 1.47 each on average. These counts move charge from anions to cations, so they compare only between sites with like neighbours, and to about 0.03 electron. In our tests such counts followed large changes of a gradient, but not always those of about 10%.", "Where the asymmetry is near 1, Vzz's sign and axis say little.", "The remaining notes are on the crystal's structure and ground state.", "Its volume ends 9% smaller and its cell's b ends 7% shorter than in the measured structure from which it began. The calculation leaves out thermal and zero-point expansion."]}, "run_times": {"this_property": ["r²SCAN+rVV10 single point with electric field gradients (48 atoms, 90 k-points): 35 s on 16 vCPUs (Intel Xeon).", "r²SCAN+rVV10 single point (48 atoms, 90 k-points): 37 s on 16 vCPUs (Intel Xeon).", "Together these used 19 vCPU-minutes."]}}